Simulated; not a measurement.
{"formula": "CaZnO2", "space_group": "P3_121", "property": "elastic stiffness", "method": {"name": "r²SCAN, from the stresses under strains of about 1% with the atoms relaxed, at 0 K", "program": "dft", "known_error": "In our tests of r²SCAN on semiconductors and insulators without moments, the bulk modulus was typically 6% from the measured one (167 crystals), and the shear modulus 4%, mostly too high (57)."}, "notes": ["The constants are the independent ones, in Voigt's notation, with x along a and y in the plane of a and b.", "The remaining notes are on the crystal's structure and ground state.", "The gap in r²SCAN is typically 20 to 30% too narrow, by our tests."], "caution": "The crystal's structure or ground state is in some doubt; see the notes after the results.", "structure": {"cell": {"a": 5.466, "c": 6.373}, "sites": [["Ca", "3a", 0.355, 0, "1/3"], ["Zn", "3b", 0.395, 0, "5/6"], ["O", "6c", 0.0662, 0.6669, 0.9332]], "relaxed_in": "r²SCAN", "starting_structure": "a calculated one from the Alexandria database"}, "values": {"bulk_modulus_GPa": null, "shear_modulus_GPa": null, "young_modulus_GPa": null, "poisson_ratio": null, "elastically_stable": false, "elastic_constants_GPa": {"C11": 143, "C12": 141, "C13": 76.9, "C33": 149, "C44": 28.6, "C14": 14.4}, "density_g_per_cm3": 4.15}, "ground_state": {"method": "r²SCAN", "program": "dft", "energy_above_hull_meV_per_atom": 92, "magnetic_order": "none"}, "notes_on_the_results": {"notes": ["The crystal is mechanically unstable, and has no moduli: a strain in the proportions ε₅ = −0.4, ε₆ = 1 lowers its energy.", "The remaining notes are on the crystal's structure and ground state.", "Another structure of this formula, one built by analogy with a form of SrZnO₂, in space group Pnma, lies 58 meV per atom below the crystal."]}, "run_times": {"this_property": ["r²SCAN relaxation in a fixed cell for the elastic constants, 4 runs (12 atoms, 135 k-points): from 13 s to 22 s (both of those: 6 steps) on 16 vCPUs (AMD EPYC), summing to 72 s.", "r²SCAN relaxation in a fixed cell for the elastic constants (12 atoms, 135 k-points, 3 steps): 18 s on 4 vCPUs (AMD EPYC).", "Together these used 20 vCPU-minutes."]}}